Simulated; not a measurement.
{"material": "amorphous SiO₂/largely crystalline HfO₂ with an oxide layer of 50% Al and 50% Eu", "family": "dipole layers between amorphous silica and largely crystalline hafnia", "design": {"dopant": "Eu", "codopant": "Al", "share": 50}, "added_cations_1e14_per_cm2": {"Al": 3.63, "Eu": 3.63}, "method": "Learned potentials made this structure. NEP89 quenched the two films, and PET-MAD relaxed them, and then, with every mass set to 25 u, melted the middle of the stack at 5000 K, held it at 3200 K for 4.5 ps, cooled it to 1400 K in 9 ps and then to 100 K, and relaxed it. r²SCAN in VASP at 420 eV (PAW, Γ point, dipole correction) then relaxed it for up to 12 steps, towards 0.12 eV/Å. Atoms tagged 0 stayed where the potentials put them, and those tagged 2 moved as one body. A threshold shift is the vacuum step of a blank, which is the same stack with a layer of HfO₂, less this stack's. The learned potential is poor for open 4f shells, so it melted Y in place of Eu, and only the DFT relaxation tells the two apart. There Eu is trivalent, with its 4f electrons held in the core, so their levels are left out of the gap. Our DFT code has no PAW file of Eu, Gd or Yb with 4f in the core, so VASP calculated these cells. The undoped ones are our DFT code's.", "check_against_measurements": "This method missed its check: for six elements, differences between mean shifts were 0.32 V off, where 0.25 was allowed and predicting no change gives 0.44. That supports a large change's direction, and not its size. The other quantities are unchecked. Measured with Al alone, in other stacks: +40 mV for each 10¹⁴/cm² (Suarez-Segovia et al., IEEE Electron Device Letters), and +0.12 V for 0.56 nm of its oxide (Zheng et al., IEEE Transactions on Electron Devices, 2022). No measured shift was compared for Eu.", "limits": "There is no silicon channel, gate metal or fixed charge, and the layer was put at the interface by hand. The potentials have no explicit long-range electrostatics. PET-MAD's energies favour large dipoles more than r²SCAN's do, so it probably exaggerates differences between layers. The slab's free faces can set its gap. The melt's height is fixed by an assumed volume for each oxide, which the added thickness mostly repeats.", "note": "This is one small glass. Its step scatters from glass to glass by 0.6 to 1.2 V, depending on the layer, so only the mean of many is a prediction. A state's shares are of its weight inside VASP's PAW spheres, and another division would give other shares.", "zero_of_the_shifts": "The blank only adds HfO₂ to HfO₂, which should shift nothing, yet its vacuum step lies 0.26 ± 0.05 V from that of the stack with no layer, for an unknown cause. So the zero of these shifts is unsure by about that much, and those from the blank were mostly more negative than the measured ones. This layer's mean shift is negative from the blank and positive from the stack with no layer, so the calculation doesn't show which way it moves a threshold.", "threshold_shift_of_all_cells_V": {"mean": -0.202, "standard_error": 0.072, "cells": 128, "mean_from_the_stack_with_no_layer": 0.062}, "r2SCAN": {"vacuum_step_hafnia_less_silica_eV": -1.182, "slab_gap_eV": 4.109, "highest_filled_state_shares": {"O": 0.93, "Si": 0.0, "Hf": 0.06, "Al": 0.0, "Eu": 0.01}, "lowest_empty_state_shares": {"O": 0.15, "Si": 0.0, "Hf": 0.85, "Al": 0.0, "Eu": 0.0}, "threshold_shift_V": 0.092, "largest_force_left_eV_per_angstrom": 0.409, "dopants": {"Al": {"effective_coordination_number": 4.07, "oxygen_bond_angstrom": 1.768, "share_of_its_oxygens_on_Si": 0.41, "share_of_its_oxygens_on_Hf": 0.53}, "Eu": {"effective_coordination_number": 5.16, "oxygen_bond_angstrom": 2.275, "share_of_its_oxygens_on_Si": 0.19, "share_of_its_oxygens_on_Hf": 0.71}}, "Si_O_Si_bridges": 44, "oxygens_on_one_Si": 8, "O_O_bonds": 0}, "structure_from_the_learned_potentials": {"cell_angstrom": [10.5, 10.5, 29.0], "elements": "O O O Si O O Si Si O O O O O O Si O O Si Si O O O Si O O Si Si Si Si O O O Si Si O O O O O O O O O Si O Si O O O O O O Si Si Si O Si O Si O Si O O Si O Si Si O O O O O O O Hf Hf O O O Hf O O O Hf O Hf Hf O O O O Hf O Hf O O Hf O Hf O Hf O O Hf O Hf O O O O O O Hf O O O O Hf Hf Hf O O O O O Hf O Hf O O O Hf Hf Hf O O Hf O Hf O O O O O Al O Eu O O Eu Al O O O Eu O O O O Al Al Eu O O", "tags": "01010100010011000111100111110000001010000111001100110011100000001111001121211112211112222111111121111222212212222111221122211112121121122122112111111111111111111111", "positions_angstrom": [[1.491, 1.993, 9.008], [2.241, 4.108, 10.471], [9.067, 2.102, 5.502], [7.475, 5.586, 13.797], [9.126, 8.83, 7.66], [4.964, 2.777, 12.473], [10.117, 4.784, 8.384], [3.852, 3.66, 6.671], [1.049, 8.034, 7.726], [5.153, 8.558, 10.275], [8.272, 7.332, 5.659], [5.706, 0.946, 8.229], [7.157, 2.107, 10.019], [0.275, 10.201, 9.035], [5.2, 6.271, 7.286], [8.322, 10.027, 5.464], [3.523, 3.583, 8.231], [0.5, 1.048, 9.87], [1.895, 4.824, 11.875], [1.383, 6.366, 11.823], [8.329, 1.208, 12.36], [2.605, 4.09, 5.759], [10.39, 8.672, 8.662], [3.742, 1.92, 10.352], [8.607, 5.903, 12.537], [8.417, 2.084, 11.021], [6.249, 9.469, 10.995], [9.525, 4.82, 11.659], [1.323, 4.971, 6.133], [8.034, 4.657, 5.856], [4.728, 7.453, 6.28], [4.507, 6.543, 8.733], [7.152, 0.854, 8.98], [3.943, 8.838, 6.576], [2.688, 7.834, 10.261], [4.949, 4.838, 6.581], [9.842, 4.903, 10.031], [9.481, 3.463, 7.68], [6.614, 1.457, 5.783], [8.233, 0.871, 7.761], [0.058, 4.29, 5.394], [7.295, 10.004, 9.847], [0.406, 4.274, 12.391], [3.995, 7.942, 9.371], [1.112, 4.947, 7.761], [1.286, 8.006, 6.114], [9.623, 1.884, 10.013], [3.265, 0.727, 12.759], [4.82, 10.1, 6.149], [6.773, 6.34, 7.547], [8.513, 3.512, 11.866], [0.027, 7.913, 10.119], [9.26, 3.594, 6.063], [5.319, 1.043, 6.639], [2.767, 2.9, 9.496], [6.042, 5.057, 13.179], [4.318, 1.442, 11.796], [9.29, 6.03, 7.744], [9.034, 8.709, 6.035], [0.013, 8.662, 5.386], [8.076, 6.075, 6.663], [2.578, 8.879, 5.725], [1.52, 6.485, 5.636], [8.101, 0.973, 6.138], [6.967, 8.804, 12.229], [4.673, 4.121, 13.328], [1.343, 7.806, 11.107], [0.951, 0.846, 11.367], [3.565, 8.89, 8.155], [4.25, 2.17, 6.243], [7.213, 6.53, 15.105], [9.801, 2.145, 14.533], [6.974, 5.124, 22.908], [0.793, 9.014, 16.779], [4.262, 5.362, 23.008], [4.729, 8.569, 19.358], [1.003, 3.608, 15.905], [5.772, 10.029, 15.335], [8.348, 4.313, 14.475], [4.379, 1.459, 23.047], [8.286, 0.01, 23.05], [0.241, 5.104, 17.799], [7.602, 3.881, 19.836], [9.587, 1.151, 19.006], [5.325, 6.631, 18.904], [7.044, 7.052, 22.221], [1.48, 3.318, 21.439], [5.341, 7.074, 23.441], [0.06, 3.242, 23.027], [0.776, 1.257, 17.444], [2.699, 6.277, 20.099], [10.163, 0.686, 15.688], [7.035, 2.023, 14.543], [1.978, 10.115, 18.03], [8.368, 1.044, 20.638], [5.588, 4.712, 17.104], [9.637, 8.832, 22.843], [8.181, 6.96, 18.509], [4.014, 5.02, 19.336], [5.895, 8.504, 17.32], [10.045, 4.866, 15.858], [8.103, 7.81, 23.614], [8.389, 5.934, 21.077], [9.252, 4.861, 22.601], [5.77, 1.708, 21.614], [1.406, 3.301, 17.836], [2.793, 1.868, 21.966], [4.973, 5.149, 21.193], [0.33, 9.942, 19.477], [2.408, 4.774, 22.445], [3.057, 10.251, 23.207], [8.562, 8.765, 21.132], [6.464, 3.63, 21.459], [2.969, 5.161, 17.44], [3.433, 9.102, 20.921], [0.461, 6.516, 15.506], [10.336, 6.521, 23.087], [4.252, 8.688, 22.677], [7.144, 10.382, 16.911], [4.513, 1.493, 18.747], [4.71, 3.409, 23.522], [5.57, 10.269, 23.168], [8.097, 3.049, 22.506], [8.308, 4.862, 17.155], [8.43, 9.846, 18.375], [9.379, 8.39, 19.377], [3.406, 2.655, 17.371], [9.464, 1.553, 22.384], [10.073, 3.086, 18.92], [0.285, 0.104, 22.995], [2.942, 8.38, 18.483], [6.7, 6.446, 17.228], [6.906, 10.369, 21.542], [9.147, 5.025, 19.262], [8.655, 1.517, 17.131], [2.956, 7.102, 22.903], [1.766, 10.472, 21.474], [6.065, 1.499, 17.406], [1.372, 6.579, 21.696], [5.877, 8.523, 21.274], [0.396, 1.575, 20.894], [0.058, 4.813, 20.994], [0.914, 8.548, 21.81], [5.681, 10.38, 19.552], [1.654, 0.099, 12.712], [2.745, 0.723, 19.583], [7.018, 10.399, 13.674], [1.006, 10.44, 14.349], [5.547, 0.351, 11.64], [1.45, 8.271, 14.714], [4.534, 9.185, 16.203], [0.213, 6.986, 19.564], [4.979, 3.2, 19.651], [8.506, 10.049, 15.383], [1.588, 6.851, 17.767], [3.834, 10.42, 17.286], [1.43, 8.827, 12.369], [3.36, 8.128, 15.527], [2.291, 3.708, 19.65], [4.012, 4.08, 16.499], [8.406, 2.617, 13.636], [7.103, 3.115, 16.432], [3.24, 4.769, 12.786], [4.427, 3.822, 14.872]]}, "structure_after_r2SCAN": {"cell_angstrom": [10.5, 10.5, 29.0], "elements": "O O O Si O O Si Si O O O O O O Si O O Si Si O O O Si O O Si Si Si Si O O O Si Si O O O O O O O O O Si O Si O O O O O O Si Si Si O Si O Si O Si O O Si O Si Si O O O O O O O Hf Hf O O O Hf O O O Hf O Hf Hf O O O O Hf O Hf O O Hf O Hf O Hf O O Hf O Hf O O O O O O Hf O O O O Hf Hf Hf O O O O O Hf O Hf O O O Hf Hf Hf O O Hf O Hf O O O O O Al O Eu O O Eu Al O O O Eu O O O O Al Al Eu O O", "tags": "01010100010011000111100111110000001010000111001100110011100000001111001121211112211112222111111121111222212212222111221122211112121121122122112111111111111111111111", "positions_angstrom": [[1.491, 1.993, 9.008], [2.281, 4.043, 10.474], [9.067, 2.102, 5.502], [7.546, 5.439, 13.783], [9.126, 8.83, 7.66], [5.009, 2.786, 12.278], [10.117, 4.784, 8.384], [3.852, 3.66, 6.671], [1.049, 8.034, 7.726], [4.993, 8.591, 10.328], [8.272, 7.332, 5.659], [5.706, 0.946, 8.229], [7.2, 2.069, 10.039], [0.324, 10.174, 9.052], [5.2, 6.271, 7.286], [8.322, 10.027, 5.464], [3.523, 3.583, 8.231], [0.565, 1.008, 9.898], [1.908, 4.748, 11.869], [1.284, 6.263, 11.822], [8.49, 1.138, 12.324], [2.605, 4.09, 5.759], [10.39, 8.672, 8.662], [3.767, 1.813, 10.279], [8.662, 5.835, 12.53], [8.492, 2.036, 10.996], [6.233, 9.409, 10.916], [9.563, 4.752, 11.654], [1.323, 4.971, 6.133], [8.034, 4.657, 5.856], [4.728, 7.453, 6.28], [4.507, 6.543, 8.733], [7.152, 0.854, 8.98], [3.943, 8.838, 6.576], [2.6, 7.594, 10.146], [4.949, 4.838, 6.581], [9.884, 4.875, 10.031], [9.481, 3.463, 7.68], [6.614, 1.457, 5.783], [8.233, 0.871, 7.761], [0.058, 4.29, 5.394], [7.25, 9.938, 9.746], [0.436, 4.128, 12.379], [3.937, 7.909, 9.36], [1.112, 4.947, 7.761], [1.286, 8.006, 6.114], [9.688, 1.846, 9.992], [3.362, 0.659, 12.702], [4.82, 10.1, 6.149], [6.773, 6.34, 7.547], [8.523, 3.462, 11.813], [-0.024, 7.874, 10.104], [9.26, 3.594, 6.063], [5.319, 1.043, 6.639], [2.8, 2.85, 9.485], [6.071, 5.002, 13.178], [4.399, 1.388, 11.727], [9.29, 6.03, 7.744], [9.034, 8.709, 6.035], [0.013, 8.662, 5.386], [8.076, 6.075, 6.663], [2.578, 8.879, 5.725], [1.52, 6.485, 5.636], [8.101, 0.973, 6.138], [7.019, 8.63, 12.035], [4.705, 4.06, 13.229], [1.304, 7.69, 11.053], [1.018, 0.767, 11.396], [3.565, 8.89, 8.155], [4.25, 2.17, 6.243], [7.366, 6.312, 15.14], [9.576, 2.156, 14.736], [7.396, 4.309, 22.763], [1.14, 8.152, 16.793], [4.684, 4.546, 22.862], [5.151, 7.778, 19.268], [1.184, 2.585, 15.814], [6.225, 9.286, 15.29], [8.37, 4.137, 14.36], [4.8, 0.643, 22.902], [8.708, -0.806, 22.904], [0.638, 4.313, 17.578], [8.03, 3.118, 19.68], [10.063, 0.39, 18.944], [5.738, 5.848, 18.808], [7.465, 6.236, 22.076], [1.902, 2.502, 21.293], [5.762, 6.259, 23.295], [0.481, 2.426, 22.882], [1.177, 0.518, 17.394], [3.126, 5.519, 19.949], [10.509, 0.65, 15.622], [6.964, 1.756, 14.416], [2.37, 9.362, 17.873], [8.794, 0.23, 20.514], [5.951, 4.072, 16.896], [10.058, 8.016, 22.698], [8.556, 6.279, 18.429], [4.433, 4.229, 19.216], [6.206, 7.826, 17.286], [10.341, 4.102, 15.68], [8.524, 6.994, 23.469], [8.811, 5.119, 20.931], [9.674, 4.045, 22.456], [6.191, 0.892, 21.469], [1.829, 2.589, 17.744], [3.214, 1.052, 21.82], [5.394, 4.333, 21.048], [0.794, 9.154, 19.392], [2.83, 3.958, 22.299], [3.478, 9.435, 23.062], [8.983, 7.949, 20.987], [6.886, 2.814, 21.314], [3.324, 4.387, 17.353], [3.828, 8.298, 20.792], [0.817, 5.725, 15.257], [10.757, 5.706, 22.942], [4.673, 7.872, 22.532], [7.617, 9.636, 16.812], [4.893, 0.713, 18.583], [5.131, 2.593, 23.377], [5.992, 9.453, 23.022], [8.519, 2.233, 22.361], [8.706, 4.259, 17.021], [8.909, 9.101, 18.239], [9.827, 7.637, 19.232], [3.854, 1.976, 17.212], [9.885, 0.738, 22.239], [10.547, 2.351, 18.853], [0.706, -0.712, 22.849], [3.454, 7.682, 18.257], [7.059, 5.813, 17.17], [7.328, 9.553, 21.396], [9.586, 4.274, 19.137], [9.063, 0.875, 17.194], [3.377, 6.286, 22.758], [2.187, 9.656, 21.329], [6.492, 0.663, 17.33], [1.793, 5.763, 21.55], [6.298, 7.707, 21.129], [0.816, 0.777, 20.761], [0.493, 4.012, 20.87], [1.335, 7.732, 21.665], [6.039, 9.598, 19.442], [1.792, -0.064, 12.683], [3.159, -0.074, 19.433], [7.281, 10.102, 13.615], [1.18, 10.187, 14.329], [5.646, 0.312, 11.598], [1.608, 7.742, 14.598], [4.881, 8.525, 16.099], [0.572, 6.141, 19.439], [5.418, 2.416, 19.475], [8.913, 9.823, 15.223], [1.984, 6.12, 17.623], [4.126, 9.838, 17.036], [1.539, 8.707, 12.282], [3.606, 7.642, 15.314], [2.747, 2.926, 19.535], [4.38, 3.429, 16.336], [8.295, 2.502, 13.567], [7.483, 2.429, 16.459], [3.283, 4.792, 12.727], [4.36, 3.564, 14.68]]}, "run_times": ["melt and quench of 2 cells with the learned potential PET-MAD, 64 runs (164 atoms): 2,429 to 6,359 s each on 4 vCPUs (AMD EPYC, Intel Xeon).", "r²SCAN relaxation in VASP, 128 runs (164 atoms): 1,006 to 4,947 s each on 16 vCPUs (AMD EPYC, Intel Xeon).", "HSE06 single point in VASP, 4 runs (164 atoms): 1,212 to 1,855 s each on 16 vCPUs (AMD EPYC)."]}